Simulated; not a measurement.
{"formula": "TiIr6Al5", "space_group": "Immm", "property": "optical response and colour of a metal", "method": {"name": "r²SCAN", "program": "dft", "known_error": "In our tests on 21 metals, its reflectance near 633 nm missed the measured one by 4 percentage points in the median, but by 19 to 28 in copper, TiN and AuAl₂, and in an earlier test by 38 in VN."}, "notes": ["The spectrum is that of independent particles, without local fields or spin–orbit coupling. The free electrons' damping isn't calculated, but taken as 0.1 eV. The transitions between bands are smeared by 0.1 eV, and their lifetimes, which would smooth peaks and dips, are left out.", "A reflectance is a flat surface's at normal incidence, and the colour is that of its mirror reflection in daylight. They and ε are means over polarisations. The film is free-standing and has that mean ε, and the sunlight is AM1.5G. The sphere is far smaller than the wavelength, and a value for a range is a mean over photon energy. The dip is the lowest clear local minimum from 390 to 750 nm, and its place is only rough.", "The lowest plasmon is taken as the first energy at which ε₁ rises through zero with an ε₂ under 2, or under 5 if that zero is sharp. The strongest peak of energy loss can lie far higher. Over 8 eV ε₁ often grazes zero, so the plasmon can be many eV wide, and another zero could have counted. Its energy hasn't been tested against measurement."], "values": {"unscreened_plasma_energy_of_free_electrons_eV": 3.41, "least_unscreened_plasma_energy_over_polarisations_eV": 1.55, "polarisation_of_plasmon_and_onset": "along b", "lowest_plasmon_eV": 21.36, "interband_onset_eV": null, "reflectance_percent": {"450 nm": 45, "550 nm": 42, "633 nm": 48, "650 nm": 48}, "permittivity_at_633_nm": {"ε1": 6.6, "ε2": 16}, "dip_in_reflectance": {"wavelength_nm": 530, "reflectance_percent": 42}, "interband_ε2": {"0.5 eV": 49, "0.75 eV": 29, "1 eV": 19, "1.25 eV": 16, "1.5 eV": 19, "2 eV": 16, "3 eV": 16, "5 eV": 10}, "colour_CIELAB": {"L*": 72, "a*": 4, "b*": -1, "C*": 4}, "sunlight_absorbed_by_an_opaque_piece_percent": 49, "daylight_through_a_10_nm_film_percent": 29, "width_of_hyperbolic_range_eV": 0.03, "absorption_of_a_small_sphere_in_water_um2_per_um3": {"400 to 700 nm": 11, "700 to 1350 nm": 4.9}, "mean_interband_ε2_from_800_to_2500_nm": 23}, "structure": {"cell": {"a": 4.172, "b": 6.302, "c": 12.517}, "sites": [["Ti", "2a", 0, 0, 0], ["Ir", "4h", 0, 0.2458, 0.5], ["Ir", "8l", 0, 0.252, 0.167], ["Al", "2d", 0.5, 0, 0.5], ["Al", "4i", 0, 0, 0.3326], ["Al", "4j", 0.5, 0, 0.1664]], "relaxed_in": "r²SCAN", "starting_structure": "a calculated one from the Alexandria database"}, "ground_state": {"method": "r²SCAN", "program": "dft", "energy_above_hull_meV_per_atom": 21, "magnetic_order": "none"}, "notes_on_the_results": {"notes": ["The free electrons' plasma energy is 3.41 eV (1.8 along a, 5.4 along b and 1.6 along c). The plasmon is given for light polarised along b, where the crystal conducts best. That polarisation's ε₁ first rises through zero at 2.16 eV, but with an ε₂ of 11 that is too damped to count as a plasmon. The lowest zero that is sharp, or has little loss, is the plasmon at 21.36 eV.", "Up to 8 eV, the mean ε₂ of the transitions between bands has a local peak of 17 at 3.3 eV. For light polarised along b, the ε₂ of the transitions between bands is already over 1 at 0.3 eV, the lowest energy that is looked at, so no onset is given. A clear window, in which it stays under 1 just above the plasmon, is looked for only where the plasmon lies under 5 eV.", "At 633 nm, by axis, ε is 12 + 15i along a, −2.3 + 14i along b and 11 + 19i along c. Depending on the polarisation, it reflects 44% along a, 51% along b and 48% along c, a contrast of 7 points.", "Between 0.5 and 5 eV, a small sphere of it in water absorbs with its most prominent peak at 1.39 eV, where its cross-section for each volume is 6.8 μm² per μm³ and ε is −4.3 + 11i for the polarisation that absorbs most. By 5 eV that cross-section has risen further, to 50. The sphere's plasmon needs ε₁ near −3.5 and a small ε₂.", "From 0.3 eV, the lowest energy that is looked at, to 2.15 eV, ε₁ is negative for one polarisation and positive for another, and that is the widest of several such stretches. But to count as hyperbolic it has to be larger in size than ε₂ in both, and no such range is 0.05 eV wide. Within that stretch it comes nearest at 1.31 eV, where ε is 16 + 19i along a, −11 + 10i along b and 18 + 18i along c."]}, "run_times": {"this_property": ["r²SCAN single point with independent-particle optics (12 atoms, 432 k-points, 154 bands, k·p interpolation between the k-points): 2.4 min on 4 vCPUs (AMD EPYC)."]}}